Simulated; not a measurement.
{"formula": "TlGaCl4", "space_group": "Pnma", "property": "effective masses", "method": {"name": "r²SCAN+rVV10 without spin–orbit coupling or phonons, as the bare bands' conductivity masses, averaged over each edge's carriers at 300 K", "program": "The DFT code and BoltzTraP2 26.3.1", "known_error": "Without spin–orbit coupling, masses in compounds of Tl, Pb, Bi, Po or At can be far off, and in our tests on two lead chalcogenides were about four times the measured ones or more."}, "notes": ["A carrier's mass is the harmonic mean over directions.", "The distance to the next band is the least at one k-point, among the states within 0.1 eV of the edge.", "Spin–orbit coupling on its heavy atoms can change the masses markedly.", "Coordinates of k are in the reciprocal axes of the conventional cell.", "The remaining notes are on the crystal's structure and ground state.", "Without spin–orbit coupling, the gap in r²SCAN+rVV10 of a halide of Tl or Pb is typically about 10% too narrow.", "With spin–orbit coupling a gap in r²SCAN+rVV10 is usually too narrow, so it needn't be nearer the real one than the gap without."], "caution": "Some of these results are doubtful; see the notes after them.", "values": {"electron_mass_mₑ": 1.3, "electron_masses_by_direction_mₑ": {"along b": 0.66, "along c": 2.3, "along a": 3.5}, "electron_density_of_states_mass_mₑ": 1.9, "effective_density_of_conduction_states_at_300_K_per_cm3": 6.6e+19, "conduction_bottom_at": "Γ", "distance_to_the_next_conduction_band_eV": 0.0, "hole_mass_mₑ": 2.9, "hole_masses_by_direction_mₑ": {"along a": 1.5, "along c": 4.8, "along b": 7.4}, "hole_density_of_states_mass_mₑ": 5.3, "effective_density_of_valence_states_at_300_K_per_cm3": 3e+20, "valence_top_at": "Γ", "distance_to_the_next_valence_band_eV": 0.0}, "structure": {"cell": {"a": 10.564, "b": 6.959, "c": 9.275}, "sites": [["Tl", "4c", 0.1923, 0.25, 0.2113], ["Ga", "4c", 0.066, 0.25, 0.6869], ["Cl", "4c", 0.2409, 0.25, 0.5625], ["Cl", "4c", 0.3971, 0.25, 0.9471], ["Cl", "8d", 0.0675, -0.0016, 0.8275]], "relaxed_in": "r²SCAN+rVV10", "starting_structure": "a calculated one from the Materials Project"}, "ground_state": {"method": "r²SCAN+rVV10", "program": "dft", "energy_above_hull_meV_per_atom": 0, "magnetic_order": "none"}, "notes_on_the_results": {"notes": ["With spin–orbit coupling the conduction bottom is at a point near k = (0.17, 0, 0), so the electrons' masses may differ from these.", "With spin–orbit coupling the valence top is at a point near k = (0, 0.21, 0), so the holes' masses may differ from these."]}, "run_times": {"this_property": ["r²SCAN+rVV10 single point with band energies, 6 runs (24 atoms, 16 k-points): from 15 s (bands at 24 k-points) to 85 s (bands at 320 k-points) on 16 vCPUs (AMD EPYC), summing to 4.2 min.", "r²SCAN+rVV10 single point with band energies (24 atoms, 16 k-points, bands at 1 k-point): 20 s on 4 vCPUs (AMD EPYC).", "BoltzTraP2, band interpolation and Boltzmann transport (24 atoms, 12 bands, 404 irreducible k-points): 6 s on 4 vCPUs (AMD EPYC).", "Together these used 68 vCPU-minutes."]}}